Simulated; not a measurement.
{"series": "Capture at the (+2/+1) level of O_C in 4H-SiC, alone and with a neighbouring defect", "what_changes": "the neighbour", "about": "These values are gathered from the members' own records, and the series may have further members that aren't given here. A pair of members is compared in the methods that have both. The methods disagree on it if two put it in opposite orders, each by more than any stated margin, and it's otherwise too close to tell if one is within that margin. Signs are counted likewise. A percentage is null where the mean size is within the margin. Agreement between methods doesn't show that they're right.", "quantities": [{"quantity": "the level above the valence band, in eV", "methods_and_checks": ["DFT, in supercells of 120 to 224 sites, with the screened hybrid HSE06, r²SCAN with 1/ε∞ of exact exchange (DD-r²SCAN), the middle-range hybrid HISS and plain r²SCAN. Each has its own band edges and its own curves, along the line between the two charges' minima. A small v is a vacancy. HSE06's levels passed their lab check, missing 55 measured ones, mostly in Si, Ge and GaN, by 0.13 eV on average (10% of the gap), while HISS's and r²SCAN's failed it. HSE06's differences within a host missed by 0.14 eV, nearly their own mean size, its only three in oxides were about 0.4 eV too shallow, and no gate oxide or silicon nitride was checked."], "members": [{"member": "O_C", "note": "It lies on the hexagonal site of C. Its own record has further notes.", "DD-r²SCAN": 2.22, "HISS": 2.45, "r²SCAN": 1.71}, {"member": "O_C–v_C", "note": "It lies on the hexagonal site of C and the quasi-cubic site of C.", "DD-r²SCAN": 1.36, "HISS": 1.59, "r²SCAN": 0.86}, {"member": "C_Si–O_C", "note": "It lies on the hexagonal site of C and the quasi-cubic site of Si.", "DD-r²SCAN": 1.38, "HISS": 1.52, "r²SCAN": 0.94}, {"member": "N_C–O_C", "note": "It lies on the hexagonal site of C and the hexagonal site of C. Its own record has further notes.", "DD-r²SCAN": 2.0, "HISS": 2.2, "r²SCAN": 1.45}, {"member": "O_C–O_C", "note": "It lies on the hexagonal site of C and the hexagonal site of C. +1 is never the stable charge. Its own record has further notes. In O_C–O_C(+1), O has left its site.", "DD-r²SCAN": 2.63, "HISS": 2.91, "r²SCAN": 2.08}, {"member": "O_C–O_i", "note": "It lies on the hexagonal site of C. +1 is never the stable charge.", "DD-r²SCAN": 2.03, "HISS": 2.25, "r²SCAN": 1.52}, {"member": "O_C–Si_C", "note": "It lies on the hexagonal site of C and the quasi-cubic site of C. +1 is never the stable charge. Its own record has further notes.", "DD-r²SCAN": 1.81, "HISS": 2.03}, {"member": "O_C–P_Si", "note": "It lies on the hexagonal site of C and the quasi-cubic site of Si. Its own record has further notes.", "DD-r²SCAN": 1.13, "HISS": 1.25}, {"member": "O_C–S_C", "note": "It lies on the hexagonal site of C and the hexagonal site of C. Its own record has further notes.", "DD-r²SCAN": 2.92, "HISS": 3.23, "r²SCAN": 2.24}, {"member": "O_C–Ti_Si", "note": "It lies on the hexagonal site of C and the quasi-cubic site of Si.", "DD-r²SCAN": 1.69, "HISS": 1.58, "r²SCAN": 1.36}, {"member": "Ge_Si–O_C", "note": "It lies on the hexagonal site of C and the quasi-cubic site of Si. Its own record has further notes.", "DD-r²SCAN": 1.93, "HISS": 2.16, "r²SCAN": 1.42}, {"member": "As_Si–O_C", "note": "It lies on the hexagonal site of C and the quasi-cubic site of Si.", "DD-r²SCAN": 0.79, "HISS": 0.91, "r²SCAN": 0.29}]}, {"quantity": "the mean of the two charges' relaxation energies, in eV", "methods_and_checks": ["DFT, in supercells of 120 to 224 sites, with the screened hybrid HSE06, r²SCAN with 1/ε∞ of exact exchange (DD-r²SCAN), the middle-range hybrid HISS and plain r²SCAN. Each has its own band edges and its own curves, along the line between the two charges' minima. A small v is a vacancy. These missed their lab check: 20 in HSE06, mostly in GaN, were too large by 0.17 eV on average (53% of their mean), as an offset and not a factor, though changes within a host were good to 28%."], "members": [{"member": "O_C", "note": "It lies on the hexagonal site of C. Its own record has further notes.", "DD-r²SCAN": 0.66, "HISS": 0.73, "r²SCAN": 0.53}, {"member": "O_C–v_C", "note": "It lies on the hexagonal site of C and the quasi-cubic site of C.", "DD-r²SCAN": 0.57, "r²SCAN": 0.53}, {"member": "C_Si–O_C", "note": "It lies on the hexagonal site of C and the quasi-cubic site of Si.", "DD-r²SCAN": 0.4, "r²SCAN": 0.36}, {"member": "N_C–O_C", "note": "It lies on the hexagonal site of C and the hexagonal site of C. Its own record has further notes.", "DD-r²SCAN": 0.91, "HISS": 0.95, "r²SCAN": 0.84}, {"member": "O_C–O_C", "note": "It lies on the hexagonal site of C and the hexagonal site of C. +1 is never the stable charge. Its own record has further notes. In O_C–O_C(+1), O has left its site. HSE06's, DD-r²SCAN's, HISS's and r²SCAN's rest on an extended curve.", "HISS": 0.95, "r²SCAN": 0.74}, {"member": "O_C–O_i", "note": "It lies on the hexagonal site of C. +1 is never the stable charge.", "r²SCAN": 0.54}, {"member": "O_C–Si_C", "note": "It lies on the hexagonal site of C and the quasi-cubic site of C. +1 is never the stable charge. Its own record has further notes.", "DD-r²SCAN": 0.59, "r²SCAN": 0.52}, {"member": "O_C–P_Si", "note": "It lies on the hexagonal site of C and the quasi-cubic site of Si. Its own record has further notes.", "HISS": 0.69, "r²SCAN": 0.6}, {"member": "O_C–S_C", "note": "It lies on the hexagonal site of C and the hexagonal site of C. Its own record has further notes.", "DD-r²SCAN": 0.21, "HISS": 0.17, "r²SCAN": 0.12}, {"member": "O_C–Ti_Si", "note": "It lies on the hexagonal site of C and the quasi-cubic site of Si.", "DD-r²SCAN": 0.48, "HISS": 0.52}, {"member": "Ge_Si–O_C", "note": "It lies on the hexagonal site of C and the quasi-cubic site of Si. Its own record has further notes.", "DD-r²SCAN": 0.69, "HISS": 0.72, "r²SCAN": 0.6}, {"member": "As_Si–O_C", "note": "It lies on the hexagonal site of C and the quasi-cubic site of Si.", "DD-r²SCAN": 0.66, "HISS": 0.71, "r²SCAN": 0.6}]}, {"quantity": "the classical barrier to capturing an electron, in eV, where the level is in the gap and the curves give one under 2.5", "methods_and_checks": ["DFT, in supercells of 120 to 224 sites, with the screened hybrid HSE06, r²SCAN with 1/ε∞ of exact exchange (DD-r²SCAN), the middle-range hybrid HISS and plain r²SCAN. Each has its own band edges and its own curves, along the line between the two charges' minima. A small v is a vacancy. These missed their lab check: half of 16 in HSE06 were 0.12 to 2.3 eV where the measured activation energy is under 0.09, so a high one doesn't show that the real capture is slow."], "members": [{"member": "O_C", "note": "It lies on the hexagonal site of C. Its own record has further notes. HSE06's is not found, as the level stops moving. In HSE06 the carrier moves to other atoms on the way to the conduction band, and the curves follow it."}, {"member": "O_C–v_C", "note": "It lies on the hexagonal site of C and the quasi-cubic site of C. HSE06's, DD-r²SCAN's, HISS's and r²SCAN's rest on an extended curve."}, {"member": "C_Si–O_C", "note": "It lies on the hexagonal site of C and the quasi-cubic site of Si. DD-r²SCAN's rests on an extended curve."}, {"member": "N_C–O_C", "note": "It lies on the hexagonal site of C and the hexagonal site of C. Its own record has further notes. HSE06's is not found, as the level stops moving."}, {"member": "O_C–O_C", "note": "It lies on the hexagonal site of C and the hexagonal site of C. +1 is never the stable charge. Its own record has further notes. In O_C–O_C(+1), O has left its site. HSE06's is 0.0 to 0.1, by where the extension begins."}, {"member": "O_C–O_i", "note": "It lies on the hexagonal site of C. +1 is never the stable charge. HSE06's, DD-r²SCAN's, HISS's and r²SCAN's rest on an extended curve."}, {"member": "O_C–Si_C", "note": "It lies on the hexagonal site of C and the quasi-cubic site of C. +1 is never the stable charge. Its own record has further notes. HSE06's is not found, as the level stops moving."}, {"member": "O_C–P_Si", "note": "It lies on the hexagonal site of C and the quasi-cubic site of Si. Its own record has further notes. HSE06's is not found, as the level stops moving."}, {"member": "O_C–S_C", "note": "It lies on the hexagonal site of C and the hexagonal site of C. Its own record has further notes. HSE06's, DD-r²SCAN's and HISS's rest on an extended curve."}, {"member": "O_C–Ti_Si", "note": "It lies on the hexagonal site of C and the quasi-cubic site of Si. HSE06's, DD-r²SCAN's, HISS's and r²SCAN's rest on an extended curve."}, {"member": "Ge_Si–O_C", "note": "It lies on the hexagonal site of C and the quasi-cubic site of Si. Its own record has further notes. HSE06's is not found, as the level stops moving. In HSE06 the carrier moves to other atoms on the way to the conduction band, and the curves follow it."}, {"member": "As_Si–O_C", "note": "It lies on the hexagonal site of C and the quasi-cubic site of Si. HSE06's is not found, as too few points count."}]}, {"quantity": "the classical barrier to capturing a hole, in eV, where the level is in the gap and the curves give one under 2.5", "methods_and_checks": ["DFT, in supercells of 120 to 224 sites, with the screened hybrid HSE06, r²SCAN with 1/ε∞ of exact exchange (DD-r²SCAN), the middle-range hybrid HISS and plain r²SCAN. Each has its own band edges and its own curves, along the line between the two charges' minima. A small v is a vacancy. These missed their lab check: half of 16 in HSE06 were 0.12 to 2.3 eV where the measured activation energy is under 0.09, so a high one doesn't show that the real capture is slow."], "members": [{"member": "O_C", "note": "It lies on the hexagonal site of C. Its own record has further notes."}, {"member": "O_C–v_C", "note": "It lies on the hexagonal site of C and the quasi-cubic site of C.", "r²SCAN": 0.09}, {"member": "C_Si–O_C", "note": "It lies on the hexagonal site of C and the quasi-cubic site of Si."}, {"member": "N_C–O_C", "note": "It lies on the hexagonal site of C and the hexagonal site of C. Its own record has further notes. r²SCAN's rests on an extended curve.", "r²SCAN": 0.02}, {"member": "O_C–O_C", "note": "It lies on the hexagonal site of C and the hexagonal site of C. +1 is never the stable charge. Its own record has further notes. In O_C–O_C(+1), O has left its site."}, {"member": "O_C–O_i", "note": "It lies on the hexagonal site of C. +1 is never the stable charge."}, {"member": "O_C–Si_C", "note": "It lies on the hexagonal site of C and the quasi-cubic site of C. +1 is never the stable charge. Its own record has further notes."}, {"member": "O_C–P_Si", "note": "It lies on the hexagonal site of C and the quasi-cubic site of Si. Its own record has further notes.", "DD-r²SCAN": 0.07, "HISS": 0.08, "r²SCAN": 0.0}, {"member": "O_C–S_C", "note": "It lies on the hexagonal site of C and the hexagonal site of C. Its own record has further notes. HSE06's is over 2.5."}, {"member": "O_C–Ti_Si", "note": "It lies on the hexagonal site of C and the quasi-cubic site of Si.", "DD-r²SCAN": 0.92, "r²SCAN": 0.56}, {"member": "Ge_Si–O_C", "note": "It lies on the hexagonal site of C and the quasi-cubic site of Si. Its own record has further notes."}, {"member": "As_Si–O_C", "note": "It lies on the hexagonal site of C and the quasi-cubic site of Si.", "DD-r²SCAN": 0.01, "HISS": 0.01, "r²SCAN": 0.04}]}]}